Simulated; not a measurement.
{"formula": "Hf4SnC3", "space_group": "P6_3/mmc", "property": "band gap", "method": {"name": "HSE06, without phonons or spin–orbit coupling", "program": "dft", "known_error": "In our tests HSE06 closed several narrow gaps, of up to 0.3 eV, and an optical one of 0.75 eV. A zero can also be false where the real crystal has a lower symmetry."}, "structure": {"cell": {"a": 3.318, "c": 25.023}, "sites": [["Hf", "4e", 0, 0, 0.154], ["Hf", "4f", "1/3", "2/3", 0.0512], ["Sn", "2c", "1/3", "2/3", 0.25], ["C", "2a", 0, 0, 0], ["C", "4f", "1/3", "2/3", 0.6086]], "relaxed_in": "r²SCAN", "starting_structure": "a calculated one from the Open Quantum Materials Database"}, "values": {"band_gap_eV": 0.0, "band_gap_with_spin_orbit_eV": null}, "ground_state": {"method": "r²SCAN", "program": "dft", "energy_above_hull_meV_per_atom": 0, "band_gap_eV": 0.0, "band_gap_with_spin_orbit_eV": 0.0, "magnetic_order": "none"}, "notes_on_the_results": {"notes": ["HSE06 with spin–orbit coupling wasn't run, since so plain a metal would have no gap with it either."]}, "run_times": {"this_property": ["HSE06 single point with band energies (16 atoms, 128 k-points, bands at 6 k-points): 99 s on 16 vCPUs (AMD EPYC)."]}}